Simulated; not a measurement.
{"formula": "Na4MoO5", "space_group": "P-1", "property": "effective masses", "method": {"name": "r²SCAN without spin–orbit coupling or phonons, as the bare bands' conductivity masses, averaged over each edge's carriers at 300 K", "program": "The DFT code and BoltzTraP2 26.3.1"}, "notes": ["A carrier's mass is the harmonic mean over directions.", "The distance to the next band is the least at one k-point, among the states within 0.1 eV of the edge.", "A density-of-states mass gives the effective density of states at 300 K, and can lie under the conductivity mass where a band isn't parabolic.", "Values are capped at 50 mₑ. A heavier mass is only rough, and the interpolation's noise can make it far too light.", "Coordinates of k are in the reciprocal axes of the conventional cell.", "The remaining notes are on the crystal's structure and ground state.", "In a wide-gap oxide of Ti, V, Nb, Ta, Mo or W, the gap in r²SCAN is typically 0 to 15% below the measured edge of absorption, by our tests."], "caution": "Some of these results are doubtful; see the notes after them.", "structure": {"cell": {"a": 5.617, "b": 9.912, "c": 9.935, "alpha": 113.28, "beta": 96.46, "gamma": 96.24}, "sites": [["Na", "1a", 0, 0, 0], ["Na", "1h", 0.5, 0.5, 0.5], ["Na", "2i", -0.0023, 0.6017, 0.4012], ["Na", "2i", 0.0153, 0.805, 0.1949], ["Na", "2i", 0.2188, 0.5484, 0.9339], ["Na", "2i", 0.2428, 0.946, 0.5375], ["Na", "2i", 0.2635, 0.3558, 0.1576], ["Na", "2i", 0.2817, 0.1521, 0.3589], ["Na", "2i", 0.4916, 0.8967, 0.0895], ["Mo", "2i", 0.2158, 0.785, 0.7523], ["Mo", "2i", 0.4796, 0.2998, 0.7377], ["O", "2i", 0.0608, 0.3555, 0.3499], ["O", "2i", 0.1168, 0.9589, 0.7729], ["O", "2i", 0.1379, 0.7716, 0.9303], ["O", "2i", 0.1933, 0.602, 0.1909], ["O", "2i", 0.1969, 0.1899, 0.5969], ["O", "2i", 0.3355, 0.729, 0.574], ["O", "2i", 0.3771, 0.3222, 0.9094], ["O", "2i", 0.3996, 0.883, 0.3179], ["O", "2i", 0.4048, 0.4672, 0.7119], ["O", "2i", 0.4568, 0.1513, 0.1495]], "relaxed_in": "r²SCAN", "starting_structure": "a measured one from the Crystallography Open Database"}, "values": {"electron_mass_mₑ": 16, "electron_masses_by_direction_mₑ": {"at 28° from the normal to the bc plane": 9.8, "at 7° from [01−1]": 16, "at 2° from [1−1−1]": "over 50"}, "electron_density_of_states_mass_mₑ": 15, "effective_density_of_conduction_states_at_300_K_per_cm3": 1.4e+21, "conduction_bottom_at": "near k = (0.14, −0.34, 0.59)", "distance_to_the_next_conduction_band_eV": 0.0, "hole_mass_mₑ": "over 50", "hole_masses_by_direction_mₑ": {"at 2° from a": 22, "at 6° from c": "over 50", "at 3° from the normal to the ac plane": "over 50"}, "hole_density_of_states_mass_mₑ": 25, "effective_density_of_valence_states_at_300_K_per_cm3": 3.1e+21, "valence_top_at": "near k = (0.42, 0.33, −0.67)", "distance_to_the_next_valence_band_eV": 0.0}, "ground_state": {"method": "r²SCAN", "program": "dft", "energy_above_hull_meV_per_atom": 0, "magnetic_order": "none"}, "notes_on_the_results": {"notes": ["Electrons, whose edge lies at a point near k = (0.14, −0.34, 0.59): 9.77 mₑ at 28° from the normal to the bc plane, 16.0 at 7° from [01−1] and 55 at 2° from [1−1−1], with a harmonic mean of 16.4. Their density-of-states mass, with all bands and valleys, is 14.7 mₑ. At the edge's own wavevector, the next band lies 0.11 eV higher. Among the states within 0.1 eV of the edge, that vertical distance falls to zero.", "Holes, whose edge lies at a point near k = (0.42, 0.33, −0.67): 21.8 mₑ at 2° from a, 160 at 6° from c and 190 at 3° from the normal to the ac plane, with a harmonic mean of 52. Their density-of-states mass, with all bands and valleys, is 24.8 mₑ. At the edge's own wavevector, the next band lies 0.03 eV lower. Among the states within 0.1 eV of the edge, that vertical distance falls to zero.", "The interpolation failed our checks on a uniform k-mesh of 128 points, so these masses are from one of 360, with any finer points near the band edges."], "on_the_method": {"known_error": "We have no test on bands as narrow as its electrons' and holes', whose masses depend strongly on the functional, and whose real carriers often hop as small polarons."}}, "run_times": {"this_property": ["r²SCAN single point with band energies, 13 runs (40 atoms, 24 k-points): from 10 s (bands at 2 k-points) to 79 s (bands at 320 k-points) on 16 vCPUs (AMD EPYC), summing to 9.7 min.", "BoltzTraP2, band interpolation and Boltzmann transport, 2 runs (40 atoms, 14 bands): 8 s (336 irreducible k-points) and 31 s (1,157 irreducible k-points) on 4 vCPUs (AMD EPYC).", "Together these used 2.6 vCPU-hours."]}}